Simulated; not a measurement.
{"formula": "C15H14F2O3S", "space_group": "P-1", "property": "refractive index and optical absorption", "method": {"name": "r²SCAN+rVV10 by independent particles, moved to HSE06's gap, without excitons, local fields, phonons or spin–orbit coupling", "program": "dft", "known_error": "In our tests on three crystals of molecules or rare-gas atoms the refractive index was 6 to 9% too high, partly because their relaxed cells are denser than the measured ones."}, "notes": ["Local fields, which are strong in a molecule or a molecular ion, would lower the index most along its bonds, and can halve the birefringence, though they hardly changed a carbonate's.", "The onsets rest on HSE06's gap, which is too narrow in such crystals, and leave out excitons, which lower a real edge and so take back much of that error, or reverse it. In our two tests, that gap lay 0.3 and 0.4 eV above the measured edge of absorption.", "Coordinates of k are in the reciprocal axes of the conventional cell.", "The remaining notes are on the crystal's structure and ground state.", "In a crystal of molecules, the gap in r²SCAN+rVV10 was typically 35 to 45% narrower than by G₀W₀ in our tests."], "caution": "The crystal's structure or ground state is in some doubt; see the notes after the results.", "values": {"refractive_index_at_long_wavelengths": 1.74, "electronic_permittivity": 3.04, "refractive_index_at_589_nm": 1.78, "refractive_index_at_589_nm_by_polarisation": {"at 34° from a": 1.56, "at 43° from c": 1.86, "at 31° from b": 1.9}, "birefringence_at_long_wavelengths": 0.299, "birefringence_at_589_nm": 0.337, "abbe_number": 27, "onset_of_direct_absorption_at_1_per_μm_eV": 4.92, "onset_above_band_gap_eV": 0.01, "onset_of_direct_absorption_at_10_per_μm_eV": 5.1, "direct_absorption_at_589_nm_per_μm": 0, "efficiency_of_an_ideal_solar_cell_0.5_μm_thick_by_direct_absorption_percent": 0.0}, "structure": {"cell": {"a": 6.897, "b": 7.992, "c": 12.068, "alpha": 92.05, "beta": 95.9, "gamma": 104.4}, "sites": [["C", "2i", 0.0127, 0.0666, 0.219], ["C", "2i", 0.0146, 0.7915, 0.8391], ["C", "2i", 0.093, 0.0974, 0.8227], ["C", "2i", 0.1438, 0.8119, 0.9375], ["C", "2i", 0.1721, 0.5411, 0.6731], ["C", "2i", 0.2271, 0.1226, 0.9206], ["C", "2i", 0.2488, 0.9785, 0.9775], ["C", "2i", 0.2531, 0.9409, 0.5341], ["C", "2i", 0.277, 0.6419, 0.583], ["C", "2i", 0.3136, 0.1198, 0.5511], ["C", "2i", 0.3296, 0.8351, 0.606], ["C", "2i", 0.3459, 0.3014, 0.9612], ["C", "2i", 0.4501, 0.1988, 0.6407], ["C", "2i", 0.4673, 0.916, 0.697], ["C", "2i", 0.4729, 0.9053, 0.2858], ["H", "2i", 0.1142, 0.0852, 0.2955], ["H", "2i", 0.0705, 0.2087, 0.7794], ["H", "2i", 0.1583, 0.7004, 0.983], ["H", "2i", 0.155, 0.4027, 0.6574], ["H", "2i", 0.1856, 0.6035, 0.5027], ["H", "2i", 0.2532, 0.5826, 0.756], ["H", "2i", 0.2484, 0.3903, 0.9617], ["H", "2i", 0.3494, 0.9967, 0.0546], ["H", "2i", 0.362, 0.8444, 0.2164], ["H", "2i", 0.4169, 0.602, 0.5783], ["H", "2i", 0.423, 0.3041, 0.0451], ["H", "2i", 0.4595, 0.3515, 0.9053], ["H", "2i", 0.4682, 0.1647, 0.2473], ["H", "2i", 0.4981, 0.3386, 0.6515], ["O", "2i", 0.0311, 0.4332, 0.331], ["O", "2i", 0.0757, 0.543, 0.1439], ["O", "2i", 0.3259, 0.4156, 0.2497], ["S", "2i", 0.1196, 0.4147, 0.2161], ["F", "2i", 0.1241, 0.8725, 0.443], ["F", "2i", 0.2412, 0.2167, 0.4765]], "relaxed_in": "r²SCAN+rVV10", "starting_structure": "a measured one from the Crystallography Open Database"}, "ground_state": {"method": "r²SCAN+rVV10", "program": "dft", "energy_above_hull_meV_per_atom": 230, "magnetic_order": "none"}, "notes_on_the_results": {"notes": ["Every transition is moved up by 0.83 eV, which makes the least direct gap 4.92 eV, as in HSE06. That is also its band gap, to within 0.02 eV.", "The transition across r²SCAN+rVV10's least direct gap, at the zone-boundary point k = (0.5, −0.5, 0), is weak: its Kane energy 2|p|²/m is 0.16 eV, as a mean over polarisations. The first transition at that point whose mean Kane energy is 1 eV or more lies 0.36 eV higher.", "Some polarisation reaches 1 per μm at 4.92 eV, and at 5.05 eV all of them do, a spread of 0.13 eV. The first polarisation lies at 34° from b and the last at 23° from a, 73° apart.", "Up to 12 eV, the mean ε₂, smoothed by 0.1 eV, has a peak of 7.0 at 6.1 eV.", "The remaining notes are on the crystal's structure and ground state.", "Its volume ends 16% smaller and its cell's a ends 8% shorter than in the measured structure from which it began. The calculation leaves out thermal and zero-point expansion."]}, "run_times": {"this_property": ["HSE06 single point with band energies (70 atoms, 12 k-points, bands at 7 k-points): 53 s on 32 vCPUs (Intel Xeon).", "r²SCAN+rVV10 single point with independent-particle optics (70 atoms, 32 k-points, 16-point k-mesh for the optics, 273 bands, k·p interpolation between the k-points): 40 s on 16 vCPUs (AMD EPYC).", "r²SCAN+rVV10 single point with independent-particle optics (70 atoms, 32 k-points, 1 k-point for the optics, 103 empty bands): 34 s on 16 vCPUs (AMD EPYC).", "Together these used 48 vCPU-minutes."]}}